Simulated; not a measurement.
{"formula": "K2CrF5", "space_group": "C2/c", "property": "relaxed structure and formation energy", "method": {"name": "r²SCAN+U (U = 1 eV on Cr)", "program": "dft", "known_error": "On oxides and halides with a U in our tests, it missed measured formation enthalpies by 0.03 eV per atom and volumes by 1% on average. Its competing phases and elements may have used any of our builds. Put on one zero, their energies agreed within 0.13 meV per atom in nine of ten, but about one magnetic run in fifty ended in another state."}, "notes": ["A learned potential took the relaxation's first steps, and DFT finished it. No distortion of lower symmetry was looked for, except any that an order of spins or orbitals brings, so the crystal may be unstable against one.", "The hull is built from a list of measured and predicted phases of these elements, in the same method. Most of those were relaxed by a learned potential and then loosely by DFT, which in a few left the potential's cell as it was.", "The energies of the metals with a U, and of O₂, F₂ and Cl₂, each have a shift that is fitted to measured formation enthalpies.", "In our tests on fluorides of Cr and Co, the method favoured the metal's higher valence by about 0.2 eV per metal atom, which bears on the energy above the hull.", "A label such as F1 counts that element's sites, in the structure's order.", "The formation energy is relative to bcc K, Cr's fitted energy and F₂'s fitted energy.", "In our tests on five chlorides and bromides, the gap in r²SCAN with a U was up to 1.5 eV too narrow. We have tested no fluoride, whose gap may be several eV too narrow.", "r²SCAN+U can choose the wrong magnetic order, or give one to a crystal that really has none."], "caution": "Some of these results are doubtful; see the notes after them.", "structure": {"cell": {"a": 12.73, "b": 6.1, "c": 7.441, "beta": 122.17}, "sites": [["K", "8f", 0.1624, 0.4895, 0.4757], ["Cr", "4a", 0, 0, 0], ["F", "4e", 0, 0.8901, 0.25], ["F", "8f", 0.0519, 0.2831, 0.1185], ["F", "8f", 0.1686, 0.0906, 0.6279]], "relaxed_in": "r²SCAN+U (U = 1 eV on Cr)", "before_relaxation": {"source": "a calculated one from the Alexandria database", "space_group": "C2/c", "cell": {"a": 12.949, "b": 6.265, "c": 7.589, "beta": 122.04}, "sites": [["K", "8f", 0.1621, 0.484, 0.4789], ["Cr", "4a", 0, 0, 0], ["F", "4e", 0, 0.892, 0.25], ["F", "8f", 0.0517, 0.2823, 0.1161], ["F", "8f", 0.169, 0.0884, 0.6275]]}}, "values": {"formation_energy_eV_per_atom": -3.113, "energy_above_hull_meV_per_atom": 23, "band_gap_eV": 3.5, "gap_is_direct": false, "least_direct_gap_eV": 3.51, "density_g_per_cm3": 3.06, "volume_Å3_per_atom": 15.28, "magnetic_order": "antiferromagnetic", "kind_of_order_is_decided_in_this_method": false, "net_moment_μB_per_formula_unit": 0.0, "dimensions_of_bonding": 3, "is_polar": false, "nearest_neighbours_Å": {"Cr–F": 1.89, "K–F": 2.57}, "neighbours": {"K": "7 F at 2.57 to 3.06 Å [3 more F at 3.66 to 3.72 Å]", "Cr": "6 F (2 at 1.89, 2 at 1.91 and 2 at 1.98 Å) [CrF₆ octahedron]", "F1": "2 Cr at 1.98 Å (140° apart) and 2 K at 3.06 Å", "F2": "1 Cr at 1.89 Å and 3 K (1 at 2.57, 1 at 2.58 and 1 at 2.74 Å)", "F3": "1 Cr at 1.91 Å and 3 K (1 at 2.64, 1 at 2.67 and 1 at 2.69 Å)"}, "shortest_distances_of_other_pairs_Å": {"K–K": 3.58, "K–Cr": 3.69, "Cr–Cr": 3.72}, "lowest_mixture_of_other_formulas": [{"formula": "K3CrF6", "space_group": "P2_1/c", "share_of_atoms": 0.625, "formation_energy_eV_per_atom": -3.123, "structure_is_by_analogy": true}, {"formula": "KCrF4", "space_group": "Pnma", "share_of_atoms": 0.375, "formation_energy_eV_per_atom": -3.113, "structure_is_from": "the Materials Project"}], "energy_above_that_mixture_meV_per_atom": 6}, "notes_on_the_results": {"notes": ["The lowest orders that were compared lie within 1 meV per magnetic atom of each other, so in this method the crystal would order only below about 10 K, if at all, unless other pairs of spins couple more strongly.", "Through its 6 F, Cr shares corners with 2 Cr (Cr–F–Cr 140°). That count leaves out K.", "The crystal lies 23 meV per atom above another structure of this formula, one built by analogy with a form of Rb₂CrF₅, in space group Pnma. That structure has a formation energy of −3.136 eV per atom and 14.7 Å³ per atom, and is listed with 32 atoms in its primitive cell. On its own mesh of k-points, that structure's gap is 4.0 eV in r²SCAN+U (a full calculation may find another magnetic order, and a gap that differs by about 1 eV).", "The relaxed crystal is itself among the listed phases, one from Alexandria.", "The magnetic order is undecided, since the lowest states are too close to rank with confidence.", "The gap depends on the order: in r²SCAN+U and on the same k-points, another state, with a net moment of 3.0 μB per formula unit, has a gap that is 0.36 eV narrower.", "Occupations of the d shells' natural orbitals, out of 1 for each spin, with U = 1 eV on Cr: Cr, majority 0.98, 0.97 × 2, 0.26, 0.22 and minority 0.21, 0.18, 0.10, 0.08 × 2.", "The least direct gap lies at the zone-boundary point k = (0.5, 0.5, 0). Here k is in the reciprocal axes of the conventional cell."]}, "run_times": {"relaxation_and_ground_state": ["The learned potential PET-OMat, first guess at the structure, which DFT may not use (16 atoms): 11 s on 4 vCPUs (AMD EPYC).", "r²SCAN+U single point, 9 runs: from 12 s (16 atoms, 30 k-points, spin-polarised, light settings) to 37 s (32 atoms, 15 k-points, spin-polarised, light settings) on 4 vCPUs (Intel Xeon), summing to 3.2 min.", "r²SCAN+U single point, 6 runs (spin-polarised): from 6 s (32 atoms, 18 k-points, light settings) to 33 s (16 atoms, 144 k-points) on 16 vCPUs, summing to 1.9 min.", "r²SCAN+U relaxation (16 atoms, 36 k-points, spin-polarised, 6 steps): 19 s on 16 vCPUs (Intel Xeon).", "r²SCAN+U single point with band energies, 2 runs (16 atoms, 144 k-points, spin-polarised): 32 s (bands at 68 k-points) and 43 s (bands at 158 k-points) on 16 vCPUs (Intel Xeon).", "Together these used 69 vCPU-minutes."]}}